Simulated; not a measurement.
{"formula": "Cu2Ga2Se3S", "space_group": "C2", "property": "shifts of the vibrations at Γ with pressure", "method": {"name": "harmonic modes at Γ, from force constants by perturbation theory in r²SCAN, in cells with 2% less and more volume, with the shape and atoms relaxed", "program": "The DFT code, with our own scripts for the modes and their slopes", "known_error": "In our tests on 14 insulators without moments, half of 62 measured slopes, all under 10 cm⁻¹ per GPa, were met within 0.4, and nine in ten within 1.1."}, "notes": ["A Grüneisen parameter is −d ln ν/d ln V, and a slope is that times the frequency over the bulk modulus, both at zero pressure and 0 K.", "In our tests, two codes' Grüneisen parameters differed by up to 0.15 for lines above 170 cm⁻¹, and mostly by up to 0.4 for those from 90 to 150, and none under 90 was compared. For a line near 90 cm⁻¹ that pressure softens fast, they were −5.9 and −4.4.", "Polar modes are taken at their transverse frequencies.", "The cell's angles change too, so the axes' changes needn't add up to the volume's.", "The remaining notes are on the crystal's structure and ground state.", "r²SCAN puts Cu's and Ag's filled d levels too high, so such a compound's gap is typically 0.6 to 1.1 eV too narrow, and can close."], "structure": {"cell": {"a": 12.236, "b": 5.542, "c": 5.526, "beta": 116.53}, "sites": [["Cu", "4c", 0.1177, 0, 0.8518], ["Ga", "4c", 0.1232, 0.4804, 0.3787], ["Se", "2a", 0, 0.7396, 0], ["Se", "4c", 0.2502, 0.735, 0.7568], ["S", "2b", 0, 0.2409, 0.5]], "relaxed_in": "r²SCAN", "starting_structure": "a calculated one from the Open Quantum Materials Database"}, "values": {"highest_mode_slope_cm-1_per_GPa": 7.3, "highest_mode_gruneisen_parameter": 1.63, "least_gruneisen_parameter_of_modes_from_50_cm-1": -0.9, "modes": [{"frequency_cm-1": 67, "symmetry": "A", "allowed_in": "Raman and infrared", "gruneisen_parameter": -0.9, "slope_cm-1_per_GPa": -0.8, "kinetic_energy_and_motion": "Cu 59%, Se 28%"}, {"frequency_cm-1": 72, "symmetry": "B", "allowed_in": "Raman and infrared", "gruneisen_parameter": -0.6, "slope_cm-1_per_GPa": -0.6, "kinetic_energy_and_motion": "Cu 57%, Se 29%"}, {"frequency_cm-1": 89, "symmetry": "B", "allowed_in": "Raman and infrared", "gruneisen_parameter": 0.3, "slope_cm-1_per_GPa": 0.4, "kinetic_energy_and_motion": "Cu 46%, Ga 30%, Se 20%"}, {"frequency_cm-1": 94, "symmetry": "A", "allowed_in": "Raman and infrared", "gruneisen_parameter": 0.5, "slope_cm-1_per_GPa": 0.6, "kinetic_energy_and_motion": "Cu 51%, Se 24%, Ga 24%"}, {"frequency_cm-1": 102, "symmetry": "A", "allowed_in": "Raman and infrared", "gruneisen_parameter": 0.1, "slope_cm-1_per_GPa": 0.1, "kinetic_energy_and_motion": "Ga 37%, Se 30%, Cu 30%"}, {"frequency_cm-1": 104, "symmetry": "B", "allowed_in": "Raman and infrared", "gruneisen_parameter": 0.1, "slope_cm-1_per_GPa": 0.2, "kinetic_energy_and_motion": "Ga 51%, Cu 22%, Se 20%"}, {"frequency_cm-1": 150, "symmetry": "B", "allowed_in": "Raman and infrared", "gruneisen_parameter": 2.2, "slope_cm-1_per_GPa": 4.5, "kinetic_energy_and_motion": "Cu 65%, Se 18%, Ga 16%"}, {"frequency_cm-1": 157, "symmetry": "A", "allowed_in": "Raman and infrared", "gruneisen_parameter": 2.2, "slope_cm-1_per_GPa": 4.8, "kinetic_energy_and_motion": "Cu 59%, Se 21%, Ga 20%"}, {"frequency_cm-1": 178, "symmetry": "A", "allowed_in": "Raman and infrared", "gruneisen_parameter": 1.7, "slope_cm-1_per_GPa": 4.1, "kinetic_energy_and_motion": "Se 41%, Cu 36%, Ga 23%"}, {"frequency_cm-1": 183, "symmetry": "B", "allowed_in": "Raman and infrared", "gruneisen_parameter": 2.44, "slope_cm-1_per_GPa": 6.1, "kinetic_energy_and_motion": "Se 64%, Cu 31%"}, {"frequency_cm-1": 187, "symmetry": "B", "allowed_in": "Raman and infrared", "gruneisen_parameter": 2.01, "slope_cm-1_per_GPa": 5.1, "kinetic_energy_and_motion": "Se 81%, Cu 17%"}, {"frequency_cm-1": 188, "symmetry": "A", "allowed_in": "Raman and infrared", "gruneisen_parameter": 2.53, "slope_cm-1_per_GPa": 6.5, "kinetic_energy_and_motion": "Se 63%, Cu 35%"}, {"frequency_cm-1": 205, "symmetry": "A", "allowed_in": "Raman and infrared", "gruneisen_parameter": 1.38, "slope_cm-1_per_GPa": 3.9, "kinetic_energy_and_motion": "Se 52%, Ga 34%"}, {"frequency_cm-1": 214, "symmetry": "B", "allowed_in": "Raman and infrared", "gruneisen_parameter": 1.43, "slope_cm-1_per_GPa": 4.2, "kinetic_energy_and_motion": "Se 83%"}, {"frequency_cm-1": 238, "symmetry": "B", "allowed_in": "Raman and infrared", "gruneisen_parameter": 1.54, "slope_cm-1_per_GPa": 5.0, "kinetic_energy_and_motion": "Se 52%, Ga 45%"}, {"frequency_cm-1": 243, "symmetry": "A", "allowed_in": "Raman and infrared", "gruneisen_parameter": 1.66, "slope_cm-1_per_GPa": 5.5, "kinetic_energy_and_motion": "Se 54%, Ga 46%"}, {"frequency_cm-1": 245, "symmetry": "A", "allowed_in": "Raman and infrared", "gruneisen_parameter": 1.41, "slope_cm-1_per_GPa": 4.7, "kinetic_energy_and_motion": "Ga 59%, Se 41%"}, {"frequency_cm-1": 246, "symmetry": "B", "allowed_in": "Raman and infrared", "gruneisen_parameter": 1.34, "slope_cm-1_per_GPa": 4.5, "kinetic_energy_and_motion": "Ga 61%, Se 39%"}, {"frequency_cm-1": 287, "symmetry": "B", "allowed_in": "Raman and infrared", "gruneisen_parameter": 1.91, "slope_cm-1_per_GPa": 7.5, "kinetic_energy_and_motion": "S 83%; stretches Cu–S"}, {"frequency_cm-1": 320, "symmetry": "A", "allowed_in": "Raman and infrared", "gruneisen_parameter": 1.65, "slope_cm-1_per_GPa": 7.2, "kinetic_energy_and_motion": "S 76%, Ga 20%; stretches Ga–S and Cu–S"}, {"frequency_cm-1": 327, "symmetry": "B", "allowed_in": "Raman and infrared", "gruneisen_parameter": 1.63, "slope_cm-1_per_GPa": 7.3, "kinetic_energy_and_motion": "S 83%, Ga 16%; stretches Ga–S"}], "bulk_modulus_GPa": 73, "percent_change_of_axes_for_1_percent_of_volume": {"a": 0.33, "b": 0.33, "c": 0.34}}, "ground_state": {"method": "r²SCAN", "program": "dft", "energy_above_hull_meV_per_atom": 4, "magnetic_order": "none"}, "notes_on_the_results": {"notes": ["A separate calculation of its harmonic spectrum, by frozen waves, found no imaginary mode at its own wavevectors."]}, "run_times": {"this_property": ["r²SCAN relaxation in a fixed cell, 7 runs (8 atoms, 245 k-points): from 11 s (2 steps) to 68 s (4 steps) on 16 vCPUs, summing to 4.5 min.", "r²SCAN DFPT Γ-point phonons with their ground state, 3 runs (8 atoms, 245 k-points): 50 to 88 s each on 16 vCPUs (Intel Xeon), summing to 3.5 min.", "Together these used 2.1 vCPU-hours."]}}